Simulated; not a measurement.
{"property": "binding of a point defect to a dislocation", "host": "SiC", "host_structure": "4H", "dislocation": "basal 30° Shockley partial", "burgers_vector": "1/3⟨1-100⟩, 1.78 Å long", "line": "⟨11-20⟩", "glide_plane": "(0001)", "core": "Si core", "form": "glide set, with its core atoms paired along the line", "defect": "interstitial Na", "series": ["Interstitials at the basal 30° Shockley partial (Si core) in 4H-SiC, by defect", "Interstitial Na at the dislocations of 4H-SiC, by dislocation"], "definition": "The defect's energy in the perfect crystal less that at its best place found at the core, each over the same cell without it, so that a positive value means attraction. The defect is defined by the atoms added and removed, and may take any shape. The main value has the Fermi level at the middle of each method's own gap, and on each side the charge that HSE06 makes stable there, among those found. The cores' own bands keep their filling.", "cell": "A periodic cell of 896 atoms, 12.3 Å long along the line, has two straight dislocations of opposite sign, joined by a ribbon of single Shockley stacking fault. Each lies 17 Å from the nearest other, and the cell was strained to cancel its mean stress, except along the line. The two cores are chemically unlike. One dislocation takes the defect.", "method": "Plane-wave PAW DFT in our DFT code, at 0 K, with no vibrations or spin–orbit coupling. Every run has a cutoff of 330 eV (the middle of its fade, and below the program's default for many elements) and Gaussian smearing of 0.01 eV. r²SCAN relaxed the structures, at its own lattice. The values in HSE06 and a dielectric-dependent r²SCAN hybrid (15.1% exact exchange, which is 1/ε∞ in r²SCAN) are single points on those. Each supercell's energy follows our DFT code's search for lower electronic states, magnetic ones included. The reference is a perfect supercell of 896 atoms with the same length along the line. Forces are under 0.02 eV/Å, at the k-point (¼, ¼, ¼). Charged cells have Kumagai and Oba's correction, with r²SCAN's static permittivity (a mean of 10.0), and the two cells are aligned by the potential at the atoms farthest from the cores. A charge counts only where our own test finds its carriers bound to the defect, and not spread through the cell or along a core. A carrier that only a hybrid's own relaxation would trap is missed.", "search": "At the core the learned potential PET-MAD made 96 relaxations, from unlike hollows and other places and from random leaps. At each charge of the main search another learned potential relaxed 76 starts. In 96 more in all, the interstitial had changed places with a near atom. DFT relaxed 10 structures: the lowest of those, and at other charges its own lowest and some with a bond opened. The perfect crystal was searched likewise, with 2 in DFT.", "known_errors": "This kind of calculation missed its small check against measurements. In Si, r²SCAN binds neutral O 44% and neutral B 90% more strongly than measured, and neutral Au 53% more weakly, though measurements average over sites. A weaker check of sites, mostly against images of nitride alloys, passed with 9 of 10: in eight cases in GaN, AlN and diamond (four from one experiment) r²SCAN puts the solute on the observed side of the core, as its size alone would, and in GaN it picks the dislocation that gathers more Al, but not the one that gathers more Mg. Binding energies in other hosts, and the charge levels, are unchecked. In 15 repeats, a cell with 1.8 times the atoms changed r²SCAN's binding by 0.025 eV (3%) on average, and by up to 0.08 eV (20%) for a charged dopant in GaAs. In 5, a longer line changed it by 0.016 eV (1%) on average. In 29 random cases, two searches from different seeds, one twice as wide and neither with exchanges of atoms, gave main values within 0.05 eV in 25. For a vacancy and an interstitial in SiC they differed by 0.6 and 0.7 eV (19 and 66%). In 6 cases the energy at some charge differed by over 0.1 eV, so the other charges and the levels are less sure. On 67 bindings in 14 semiconductors, r²SCAN in VASP differed by 0.024 eV (2%) on average, and at most by 0.18 eV (43%), for Cu in InP. That leaves out five in which VASP ended in another spin state, and those in which it gave no value. In 58 tests of r²SCAN, PBEsol and RPBE on small cells, these settings gave forces within 0.5% of those at 600 eV with the default cores.", "charge": {"at_the_core": 1, "in_the_perfect_crystal": 1}, "binding_energy_eV": {"r²SCAN": 2.63, "HSE06": 2.61, "dielectric-dependent r²SCAN hybrid": 2.63}, "agreement": "All find attraction. They span 0.02 eV, or 1% of their mean size.", "by_charge": {"+3": {"r²SCAN at the core": "leaves holes in a band", "r²SCAN in the perfect crystal": "not calculated"}, "+1": {"r²SCAN at the core": "5 C + 4 Si at 2.13–2.45 Å, 0.0 μB", "r²SCAN in the perfect crystal": "6 C + 6 Si at 2.09–2.48 Å, 0.0 μB", "binding_eV": {"r²SCAN": 2.63, "HSE06": 2.61}}, "0": {"r²SCAN at the core": "6 C + 5 Si at 2.21–2.75 Å, 1.0 μB, but not stable while the clean core is neutral, so the core itself may hold these carriers", "r²SCAN in the perfect crystal": "leaves electrons in a band"}, "−1": {"r²SCAN at the core": "6 C + 5 Si at 2.20–2.72 Å, 0.0 μB, but not stable while the clean core is neutral, so the core itself may hold these carriers", "r²SCAN in the perfect crystal": "not calculated"}, "−3": {"r²SCAN at the core": "leaves electrons in a band", "r²SCAN in the perfect crystal": "not calculated"}}, "charge_levels": {"about": "Transitions between the charges that count, in eV above the perfect crystal's valence edge, so with no shallow, hydrogen-like ones. HSE06 has only the charges that r²SCAN makes stable in or near its gap, at the core or in the crystal. The core's are given only within the window in which the clean core stays neutral, as judged by the clean array's bands and by opening a bond to trap two carriers.", "r²SCAN": {"crystal's_gap": 2.61, "in_the_perfect_crystal": "none found", "window": [0.44, 2.44], "at_the_core": "none found", "binding_eV_with_the_Fermi_level_at_the_window's_ends": [2.63, 2.63]}, "HSE06": {"crystal's_gap": 3.14, "in_the_perfect_crystal": "none found", "window": [0.72, 2.96], "at_the_core": "none found", "binding_eV_with_the_Fermi_level_at_the_window's_ends": [2.61, 2.66]}}, "by_place": {"about": "r²SCAN's binding at each unlike place that it relaxed, with the charge +1 there and in the perfect crystal.", "columns": ["x from the core's middle (Å)", "y", "the clean site's volume (% over the crystal's)", "nearest atoms", "binding (eV)"], "rows": [[0.1, -0.7, 7.5, "5 C + 4 Si at 2.13–2.45 Å", 2.63], [0.0, -0.9, 6.3, "6 C + 6 Si at 2.21–2.76 Å", 1.16]]}, "structures_in_r²SCAN": {"about": "Of the main states. Atoms are given in Å from the guest, with z along the line, and at the core y normal to (0001). The crystal's nearest neighbours are 1.89 Å apart. An interstitial's clean site is the six nearest atoms of the clean cell. A Löwdin charge depends on its basis, and suits only a comparison of the two places.", "clean_core": {"period_ang": 6.16, "in_6.16_ang_of_line": {"rings_of_3_4_5_or_7_atoms": {"5": 3}, "atoms_without_their_four_usual_neighbours": {"Si bonded to 3 C and 1 Si": 2}}, "shortest_and_longest_bonds_ang": {"Si–C": [1.83, 1.99], "Si–Si": [2.36, 2.36]}, "least_and_greatest_bond_angle_deg": [91, 124]}, "at_the_core": {"ang_from_the_core's_middle": 0.7, "side": "away from the extra half-plane (stretched)", "clean_site's_Voronoi_volume_percent_over_the_crystal's": 7.5, "electron's_potential_energy_at_the_clean_site_over_the_far_atoms'_eV": 0.02, "nearest_atoms": "5 C + 4 Si at 2.13–2.45 Å", "host_atoms_that_moved_over_0.3_bonds": 0, "Lowdin_charge_e": 0.81, "moment_added_to_the_cell_muB": 0.0, "charge_correction_eV": 0.07, "atoms": ["Na 0.00 0.00 0.00", "C 1.59 0.35 1.37", "C -1.64 0.36 -1.34", "C -0.43 -2.15 0.67", "Si -0.03 1.23 -2.05", "C 1.59 0.34 -1.76", "Si -0.01 1.23 2.06", "Si -1.50 -1.59 -1.05", "Si 1.48 -1.62 1.07", "C -1.64 0.34 1.79", "Si 2.51 0.98 -0.20", "Si -2.55 1.00 0.23", "Si 1.42 -1.56 -2.09", "Si -1.42 -1.54 2.12", "C 2.31 -2.19 -0.53", "C -0.43 -2.13 -2.44", "C -0.02 3.00 -1.54", "C -0.03 3.00 1.56"]}, "in_the_perfect_crystal": {"nearest_atoms": "6 C + 6 Si at 2.09–2.48 Å", "host_atoms_that_moved_over_0.3_bonds": 0, "Lowdin_charge_e": 0.82, "moment_added_to_the_cell_muB": 0.0, "charge_correction_eV": 0.07, "atoms": ["Na 0.00 0.00 0.00", "C 1.84 0.99 0.00", "C -0.92 0.99 1.59", "C -0.92 0.99 -1.59", "Si -0.98 -1.01 1.68", "Si -0.98 -1.01 -1.68", "Si 1.95 -1.01 0.00", "C 0.89 -1.56 1.54", "C 0.89 -1.56 -1.54", "C -1.79 -1.56 0.00", "Si 0.92 1.65 1.60", "Si 0.92 1.65 -1.60", "Si -1.85 1.65 0.00"]}}, "run_times": ["r²SCAN relaxation of the host alone in the dipole's cell, with a search for lower electronic states, in our DFT code (896 atoms): 552 s on 32 vCPUs (AMD EPYC).", "a search of a defect's sites and shapes, with the learned potential PET-MAD, 2 runs (896 atoms): 270 to 377 s each on 16 vCPUs (Intel Xeon).", "r²SCAN relaxation of the defect in the dipole's cell, with a search for lower electronic states, in our DFT code, 10 runs (897 atoms): 33 to 65 s each on one H100.", "relaxations with a learned potential, and not DFT, 12 runs (897 atoms): 12 to 36 s each on one shared H100.", "r²SCAN relaxation of the host after the guest has left, in the dipole's cell, with a search for lower electronic states, in our DFT code, 2 runs (896 atoms): 36 to 39 s each on one H100.", "HSE06 single point of the defect in the dipole's cell, with a search for lower electronic states, in our DFT code, 2 runs (897 atoms): 63 to 67 s each on one H100.", "HSE06 single point of the host alone in the dipole's cell, with a search for lower electronic states, in our DFT code (896 atoms): 57 s on one H200.", "r²SCAN relaxation of carriers that the clean core traps, in the dipole's cell, with a search for lower electronic states, in our DFT code, 2 runs (896 atoms): 548 to 551 s each on 32 vCPUs (AMD EPYC).", "HSE06 single point of carriers that the clean core traps, in the dipole's cell, with a search for lower electronic states, in our DFT code (896 atoms): 56 s on one H200.", "dielectric-dependent r²SCAN hybrid single point of the defect in the dipole's cell, with a search for lower electronic states, in our DFT code (897 atoms): 87 s on one H100.", "dielectric-dependent r²SCAN hybrid single point of the host alone in the dipole's cell, with a search for lower electronic states, in our DFT code (896 atoms): 78 s on one H200.", "r²SCAN relaxation of the host alone in the perfect supercell, with a search for lower electronic states, in our DFT code (896 atoms): 455 s on 32 vCPUs (AMD EPYC).", "r²SCAN relaxation of the defect in the perfect supercell, with a search for lower electronic states, in our DFT code (897 atoms): 2,515 s on 32 vCPUs (Intel Xeon).", "r²SCAN relaxation of the defect in the perfect supercell, with a search for lower electronic states, in our DFT code (897 atoms): 68 s on one H100.", "HSE06 single point of the defect in the perfect supercell, with a search for lower electronic states, in our DFT code (897 atoms): 64 s on one H100.", "HSE06 single point of the host alone in the perfect supercell, with a search for lower electronic states, in our DFT code (896 atoms): 61 s on one H200.", "dielectric-dependent r²SCAN hybrid single point of the defect in the perfect supercell, with a search for lower electronic states, in our DFT code (897 atoms): 89 s on one H100.", "dielectric-dependent r²SCAN hybrid single point of the host alone in the perfect supercell, with a search for lower electronic states, in our DFT code (896 atoms): 88 s on one H100."]}